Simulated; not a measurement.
{"formula": "La2Co2SnC", "space_group": "Immm", "property": "magnetic moments under pressure", "method": {"name": "r²SCAN, from cells of slightly less and more volume with the shape and atoms relaxed, at 0 K", "program": "dft", "known_error": "In our tests of r²SCAN on three strongly magnetic metals, the net moment's fall with pressure was within 12% of the measured one in two of them, but three times too small in YFe₂, and in 29 crystals whose d ln m/d ln V was 1 or more, another meta-GGA found no magnetic order in half, and typically differed by a factor of two in the rest."}, "notes": ["The values leave out spin–orbit coupling.", "The remaining notes are on the crystal's structure and ground state.", "r²SCAN puts the magnetic metals Cr, Fe and Co too low in energy beside many of their compounds, so one that has been made can seem unstable, most of all where that element is among its competing phases.", "r²SCAN can give a metal moments that are too large, or that the real one lacks, and can choose the wrong order."], "values": {"log_moment_slope_with_log_volume": 3.81, "hydrostatic_bulk_modulus_GPa": 82.4}, "structure": {"cell": {"a": 4.379, "b": 6.179, "c": 8.98}, "sites": [["La", "4i", 0, 0, 0.3096], ["Co", "4g", 0, 0.2169, 0], ["Sn", "2b", 0, 0.5, 0.5], ["C", "2d", 0.5, 0, 0.5]], "relaxed_in": "r²SCAN", "starting_structure": "a calculated one, made by putting other elements into a structure from the Materials Project or the Crystallography Open Database and relaxing it with the learned potential PET-OMat"}, "ground_state": {"method": "r²SCAN", "program": "dft", "energy_above_hull_meV_per_atom": 108, "magnetic_order": "antiferromagnetic"}, "notes_on_the_results": {"notes": ["With 2% less and more volume (steps of 0.02 in ln V), and the shape and atoms relaxed, in the same magnetic order, the pressure changes by +1.73 and −1.57 GPa, which is a bulk modulus of 82.4 GPa. Each 1% of volume changes a by 0.16%, b by 0.24% and c by 0.59%.", "The integral of the spin density's size, which is 0.42 μB per atom, changes by −7.67% when squeezed and by +7.57% when stretched, so d ln m/d ln V is 3.81."]}, "run_times": {"this_property": ["r²SCAN relaxation in a fixed cell, 7 runs (12 atoms, 384 k-points, spin-polarised): from 30 s (2 steps) to 47 s (5 steps) on 16 vCPUs (AMD EPYC), summing to 4.3 min."]}}